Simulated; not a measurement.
{"formula": "Sc8As4Se3", "space_group": "C2/m", "property": "surface energy and work function", "of": {"face": "(0 1 0)", "terminations": ["Sc4As2Se, with Sc4As2Se2 at 2.71 Å beneath it as cut", "Sc4As2Se2, with Sc4As2Se at 2.71 Å beneath it as cut"]}, "method": {"name": "r²SCAN on a slab", "program": "dft", "known_error": "In our r²SCAN tests, work functions were 0.2 eV too low on average and up to 0.7 (37 faces of 16 crystals), and five elements' mean surface energies within 21% of measurement; compounds' are untested."}, "notes": ["The surface stress is rough: in our test on one face of a metal, it went from 0.8 to 1.9 N/m with the mesh and the thickness.", "The cut breaks 6.8 Sc–As (2.66 to 2.71 Å) and 5.1 Sc–Se (2.71 to 2.77 Å) bonds per nm², for the two new faces together.", "The slab's two sides differ, so its energy and stress are their means, and any pair of numbers is in the order of the terminations.", "The slab is bare and stoichiometric. A learned potential (PET-OMat) chose its cut and starting positions, from which r²SCAN relaxed it, with its middle held. A reconstruction may have been missed, and no other thickness was tried."], "structure": {"cell": {"a": 10.84, "b": 10.855, "c": 7.668, "beta": 134.85}, "sites": [["Sc", "4g", 0, 0.2464, 0], ["Sc", "4h", 0, 0.2551, 0.5], ["Sc", "4i", 0.2474, 0, 0.4881], ["Sc", "4i", 0.2515, 0, 0.0056], ["As", "2a", 0, 0, 0], ["As", "2d", 0, 0.5, 0.5], ["As", "4e", 0.25, 0.25, 0], ["Se", "2c", 0, 0, 0.5], ["Se", "4f", 0.25, 0.25, 0.5]], "relaxed_in": "r²SCAN", "starting_structure": "a calculated one from the Alexandria database", "slab": {"atoms": 30, "thickness_A": 10.9, "surface_cell": {"a": 7.67, "b": 7.68, "gamma": 90.2}}}, "values": {"mean_surface_energy_J_per_m2": 0.67, "work_function_eV": [3.25, 3.43], "mean_tensile_surface_stress_averaged_over_directions_N_per_m": 1.6, "outer_atoms_move_out_from_slab_middle_A": [{"Sc": -0.13, "As": {"least": 0.12, "greatest": 0.23}, "Se": 0.2}, {"Sc": {"least": -0.44, "greatest": -0.1}, "As": 0.13, "Se": 0.13}]}, "ground_state": {"method": "r²SCAN", "program": "dft", "energy_above_hull_meV_per_atom": 52, "magnetic_order": "none"}, "run_times": {"this_property": ["The learned potential PET-OMat, first guess at the structure, which DFT may not use (15 atoms): 10 s on 4 vCPUs (Intel Xeon).", "The learned potential PET-OMat, screening and relaxations of candidate slabs, 3 runs (at most 112 atoms): from 31 s (1 face) to 1.8 min (12 faces) on 16 vCPUs, summing to 3.4 min.", "r²SCAN relaxation in a fixed cell (30 atoms, 25 k-points, cell with vacuum, 5 steps): 4.2 min on 4 vCPUs (Intel Xeon Platinum 8375C).", "r²SCAN relaxation in a fixed cell, 2 runs (30 atoms, 25 k-points, cell with vacuum): 42 s (4 steps) and 2.7 min (8 steps) on 16 vCPUs (AMD EPYC).", "r²SCAN single point, 2 runs: 1.7 min (15 atoms, 768 k-points) and 2.4 min (30 atoms, 64 k-points, cell with vacuum) on 4 vCPUs (Intel Xeon 6975P-C).", "r²SCAN single point, 4 runs: from 65 s (15 atoms, 768 k-points) to 82 s (30 atoms, 64 k-points, cell with vacuum) on 16 vCPUs, summing to 4.7 min.", "Together these used 3.6 vCPU-hours.", "These runs were for 3 cuts of its faces together."]}}